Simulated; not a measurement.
{"formula": "Sc2MgAg2Au2In", "space_group": "P-4m2", "property": "Bader charges", "method": {"name": "r²SCAN, with Bader's analysis of the density", "program": "our DFT code", "known_error": "In our tests on over 100 crystals, our DFT code's and VASP's mean charges of an element differed by 0.01 e in the median, and by about 0.3 e at most, in perchlorates, where our DFT code's match a calculation with all the electrons."}, "notes": ["A Bader charge is not an oxidation state: in a salt it's usually smaller, and in an alloy it also counts how the atoms share the space.", "Our own script averages the atoms' charges, and gives any maximum of the density on a bond between two like atoms of a non-metal or metalloid to those atoms.", "Electrons between the atoms, as in an electride, count as an atom's unless the density has a maximum there.", "The values leave out spin–orbit coupling."], "values": {"mean_charges_e": {"Sc": 1.61, "Mg": 1.58, "Ag": -0.85, "Au": -1.66, "In": 0.23}, "mean_basin_volumes_Å3": {"Sc": 11.2, "Mg": 5.9, "Ag": 22.9, "Au": 28.2, "In": 19.6}}, "structure": {"cell": {"a": 4.71, "c": 6.775}, "sites": [["Sc", "1a", 0, 0, 0], ["Sc", "1c", 0.5, 0.5, 0.5], ["Mg", "1b", 0.5, 0.5, 0], ["Ag", "2g", 0, 0.5, 0.2439], ["Au", "2g", 0, 0.5, 0.7641], ["In", "1d", 0, 0, 0.5]], "relaxed_in": "r²SCAN", "starting_structure": "a calculated one from the Open Quantum Materials Database"}, "ground_state": {"method": "r²SCAN", "program": "our DFT code", "energy_above_hull_meV_per_atom": 35, "magnetic_order": "none"}, "run_times": {"this_property": ["Our DFT code, r²SCAN single point with Bader charges (8 atoms, 576 k-points): 45 s on 4 vCPUs (AMD EPYC)."]}}